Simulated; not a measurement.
{"subject": "Diffusion of C along the coherent interface of W(001) with TiN(001)", "series": ["Solutes and the host's own atoms diffusing along the coherent interface of W(001) with TiN(001), in which the moving element changes", "Diffusion of C along interfaces of W (bcc), in which the liner or cap changes"], "method": "Plane-wave PAW r²SCAN, at a cutoff of 510 eV, with no spin–orbit coupling, zero-point energy, tunnelling or entropy. The periodic cell has 136 sites and one defect, 9.0 Å from its images. Its size is fixed, as are the atoms at its second interface, 15.0 Å away through the W and 8.7 Å on the other side. The perfect crystal's cell has 128 sites, and meshes that are about as dense. A learned potential proposed the defect's forms and the hops between them, some of several atoms at once, from 4.5 Å into the W, where heights are negative, to 1.0 Å beyond the interface. The guest wasn't tried on the sites of the TiN or inside that, where it may lie lower. An optimiser of ours then relaxed on r²SCAN's forces the forms that might be lowest, and the forms and saddles of the lowest routes, aiming at 0.03 eV/Å, on 5 k-points and with a Gaussian smearing of 0.25 eV. Those runs had no spin. Hops in which atoms pass from site to site in a ring round the cell were left out. Each relaxed hop was traced from end to end, in steps that move no atom by more than about 1 Å, so a short one may have no points but its ends and its top. No frequencies were calculated. Each energy is a single point on 32 k-points, with a search for lower electronic states, extrapolated from a smearing of 0.15 eV. There the program solves a few k-points and interpolates to the rest, and the search's trials take a coarser mesh. The other methods are such single points on r²SCAN's deciding structures, on 32 k-points, scaled to their own volume of W: PBEsol (480 eV, lengths × 0.9952) and RPBE (480 eV, lengths × 1.0091). Lengths, charges and moments are r²SCAN's. A route is a chain of hops that carries C on without end, at least partly along the named direction, and its migration barrier is its highest point over that defect's lowest form. Each activation energy counts from the lowest state in its own cell, so where the interface binds the mover it can have a higher one than the crystal and still carry more. An activation energy adds the cost of forming that defect from the lowest state of C in the same cell, with the host's atoms taken from or given to the perfect crystal. C was made to travel only as an interstitial.", "known_errors": "In random cases without a gap, a second search, twice as hard and on another potential, changed the easiest direction's value by 0.03 eV on average (2% of the mean value), and by over 0.1 eV in 4 of 32, and the other direction's by 0.02 eV on average (1% of the mean value), and by over 0.1 eV in 3 of 32. In tests, mostly of metals' grain boundaries, a new search in a cell of about twice the area changed the easiest direction's value by 0.15 eV on average (8% of the mean value), and by over 0.1 eV in 7 of 12, and the other direction's by 0.13 eV on average (6% of the mean value), and by over 0.1 eV in 3 of 11. One ordered boundary or interface at 0 K isn't a real one, which is more disordered and has many routes.", "lab_check": "This sort missed its lab check, of activation energies along wires' interfaces. Differences between liners or caps were off by 0.39 eV, or 128% of their measured size. Real liners and caps are often amorphous, and ours are crystals.", "clean_interface": {"method": "r²SCAN", "surface_cells_of_wire_and_partner": [1, 1], "angle_between_their_shortest_lattice_vectors_deg": 0.0, "wire_strain_percent": 0, "partner_principal_strains_percent": [5.9, 5.9], "wire_thickness_A": 15.0, "partner_thickness_A": 8.7, "wire_atoms_in_a_full_layer": 8, "wire_atoms_added_at_the_interface": 0, "wires_outer_layers": [{"atoms": 8, "spacing_from_the_partners_first_layer_A": 1.96}], "pairs_across_the_interface": {"W-N": {"shortest_A": 2.02, "within_2.8_A": {"pairs_per_nm2": 10.0, "mean_A": 2.02}}, "W-Ti": {"shortest_A": 2.93, "within_3.86_A": {"pairs_per_nm2": 49.8, "mean_A": 3.03}}}, "work_of_separation_J_m2": 5.52, "work_of_parting_one_layer_within_the_wire_J_m2": 8.36, "found_by": "learned potentials' searches over translations and the number of the wire's atoms, with the lowest forms relaxed in r²SCAN. The orientation and termination were chosen, and the interface was kept sharp."}, "in_the_perfect_crystal": [{"defect": "C on a site", "searched": {"PET-MAD": {"starts": 5, "forms": 1}, "r²SCAN": {"forms": 1}}, "forms": [{"form": "A", "C": {"neighbours_A": {"W": [2.12, 2.14, 2.14, 2.14, 2.14]}, "next_atom_beyond_those_A": 3.44, "Voronoi_volume_A3": 13.2, "from_the_nearest_W_site_A": 1.32, "Bader_charge_e": -1.48}, "over_the_lowest_form_eV": {"r²SCAN": 0.0}}], "lowest_form_over_the_lowest_state_of_C_here_eV": {"r²SCAN": 1.44, "PBEsol": 1.28, "RPBE": 1.24}}, {"defect": "C as an interstitial", "searched": {"PET-MAD": {"starts": 18, "forms": 1, "paths": 8}, "r²SCAN": {"forms": 1, "paths": 1}}, "forms": [{"form": "A", "C": {"neighbours_A": {"W": [1.93, 1.93, 2.2, 2.2, 2.2, 2.2]}, "next_atom_beyond_those_A": 3.55, "Voronoi_volume_A3": 9.3, "Bader_charge_e": -1.72}, "over_the_lowest_form_eV": {"r²SCAN": 0.0}}], "lowest_form_over_the_lowest_state_of_C_here_eV": {"r²SCAN": 0.0, "PBEsol": 0.0, "RPBE": 0.0}, "main_hops": [{"hop": 1, "between_forms": ["A", "A"], "atoms_that_move_A": [["C", 1.58]], "C_at_the_top": {"neighbours_A": {"W": [1.98, 1.98, 1.98, 1.99]}, "next_atom_beyond_those_A": 2.84, "Voronoi_volume_A3": 10.2, "Bader_charge_e": -1.51}, "top_over_its_two_ends_eV": {"r²SCAN": [1.61, 1.61]}, "top_over_the_lowest_form_eV": {"r²SCAN": 1.61}}], "lowest_route_in_any_direction": {"hops_in_a_repeat": 2, "repeat_A": 3.17, "highest_hop": 1, "migration_barrier_eV": {"r²SCAN": 1.61, "PBEsol": 1.56, "RPBE": 1.48}}}], "at_the_interface": [{"defect": "C on a site", "searched": {"PET-MAD": {"starts": 11, "forms": 2}, "r²SCAN": {"forms": 1}}, "forms": [{"form": "A", "C": {"height_A": -1.11, "neighbours_A": {"W": [2.08, 2.08, 2.09, 2.09], "Ti": [2.18]}, "next_atom_beyond_those_A": 3.09, "Voronoi_volume_A3": 12.7, "from_the_nearest_W_site_A": 1.37, "Bader_charge_e": -1.56}, "over_the_lowest_form_eV": {"r²SCAN": 0.0}}], "lowest_form_over_the_lowest_state_of_C_here_eV": {"r²SCAN": 2.39, "PBEsol": 2.29, "RPBE": 2.12}}, {"defect": "C as an interstitial", "searched": {"PET-MAD": {"starts": 76, "forms": 13, "paths": 80}, "r²SCAN": {"forms": 3, "paths": 2}}, "forms": [{"form": "A", "C": {"height_A": -0.83, "neighbours_A": {"W": [1.98, 2.18, 2.18, 2.18, 2.18], "Ti": [1.98]}, "next_atom_beyond_those_A": 2.94, "Voronoi_volume_A3": 9.4, "Bader_charge_e": -1.73}, "over_the_lowest_form_eV": {"r²SCAN": 0.0}}, {"form": "B", "C": {"height_A": -0.96, "neighbours_A": {"W": [1.91, 1.91]}, "next_atom_beyond_those_A": 2.17, "Voronoi_volume_A3": 9.7, "Bader_charge_e": -1.64}, "over_the_lowest_form_eV": {"r²SCAN": 1.46}}], "lowest_form_over_the_lowest_state_of_C_here_eV": {"r²SCAN": 0.0, "PBEsol": 0.0, "RPBE": 0.0}, "main_hops": [{"hop": 1, "between_forms": ["A", "B"], "atoms_that_move_A": [["C", 1.59]], "C_at_the_top": {"height_A": -0.96, "neighbours_A": {"W": [1.95, 1.95, 1.98], "Ti": [2.17]}, "next_atom_beyond_those_A": 2.68, "Voronoi_volume_A3": 10.4, "Bader_charge_e": -1.51}, "top_over_its_two_ends_eV": {"r²SCAN": [2.26, 0.8]}, "top_over_the_lowest_form_eV": {"r²SCAN": 2.26}}], "lowest_route_along_[010]": {"hops_in_a_repeat": 4, "repeat_A": {"[010]": 3.17, "[-100]": 3.17}, "highest_hop": 1, "migration_barrier_eV": {"r²SCAN": 2.26, "PBEsol": 2.18, "RPBE": 2.06}}, "lowest_route_along_[-100]": {"hops_in_a_repeat": 4, "repeat_A": {"[010]": 3.17, "[-100]": 3.17}, "highest_hop": 1, "migration_barrier_eV": {"r²SCAN": 2.26, "PBEsol": 2.18, "RPBE": 2.06}}}], "result": {"in the perfect crystal": {"carried_in_r²SCAN_by": "C as an interstitial", "activation_energy_eV": {"r²SCAN": 1.61, "PBEsol": 1.56, "RPBE": 1.48}}, "along [010]": {"carried_in_r²SCAN_by": "C as an interstitial", "activation_energy_eV": {"r²SCAN": 2.26, "PBEsol": 2.18, "RPBE": 2.06}}, "along [-100]": {"carried_in_r²SCAN_by": "C as an interstitial", "activation_energy_eV": {"r²SCAN": 2.26, "PBEsol": 2.18, "RPBE": 2.06}}, "segregation_energy_eV_negative_if_bound": {"r²SCAN": -1.53, "PBEsol": -1.51, "RPBE": -1.37}, "easiest_top_over_the_lowest_state_in_the_perfect_crystal_eV": {"r²SCAN": 0.73, "PBEsol": 0.66, "RPBE": 0.69}, "easiest_direction_less_the_perfect_crystal_eV": {"r²SCAN": 0.66, "PBEsol": 0.61, "RPBE": 0.58}, "agreement": "The methods agree on the sign. In r²SCAN, PBEsol and RPBE the activation energy is higher along the interface. They span 0.08 eV, or 12% of the largest.", "with_the_segregation_energy_counted": {"about": "That difference plus the segregation energy is the change in the activation energy of the flux of C, while it's dilute and in equilibrium with the perfect crystal. A strongly bound one soon fills its sites, and then gains less.", "easiest_direction_less_the_perfect_crystal_eV": {"r²SCAN": -0.88, "PBEsol": -0.9, "RPBE": -0.79}, "agreement": "The methods agree on the sign. In r²SCAN, PBEsol and RPBE that flux has a lower activation energy along the interface. They span 0.11 eV, or 12% of the largest."}, "log10_rates": {"about": "The common logarithm of (kT/h) exp(−E/kT), per second, with that activation energy as E. The prefactor is assumed, and entropies and correlation are left out, so it may be off by a few powers of ten.", "at_100_C": {"easiest direction": {"r²SCAN": -17.6, "PBEsol": -16.6, "RPBE": -14.9, "spread": 2.7}, "perfect crystal": {"r²SCAN": -8.9, "PBEsol": -8.2, "RPBE": -7.1, "spread": 1.8}}, "at_400_C": {"easiest direction": {"r²SCAN": -3.8, "PBEsol": -3.2, "RPBE": -2.3, "spread": 1.5}, "perfect crystal": {"r²SCAN": 1.1, "PBEsol": 1.5, "RPBE": 2.1, "spread": 1.0}}}}, "structures": {"of": "C as an interstitial, at the interface, relaxed in r²SCAN", "cell_A": [[6.3378, 6.3378, 0.0], [-6.3378, 6.3378, 0.0], [0.0, 0.0, 23.6875]], "interface_at_z_A": 11.84, "symbols": "W W W W Ti N Ti N Ti N Ti N W W W W Ti N Ti N Ti N Ti N W W W W W W W W W W W W W W W W W W W W W W W W W W W W W W W W Ti N Ti N Ti N Ti N Ti N Ti N Ti N Ti N Ti N Ti N Ti N Ti N W W W W W W W W W W W W W W W W W W W W W W W W W W W W W W W W Ti N Ti N Ti N Ti N Ti N Ti N Ti N Ti N Ti N Ti N Ti N Ti N C", "lowest_form_A": [[-4.54, 7.7, 21.98], [1.37, 4.97, 21.98], [-1.37, 4.54, 21.98], [-1.8, 8.14, 21.98], [1.67, 4.66, 19.01], [0.1, 3.07, 18.94], [1.5, 1.67, 19.01], [3.07, 3.27, 18.94], [-1.5, 7.83, 19.01], [-3.07, 6.24, 18.94], [-1.67, 4.84, 19.01], [-0.1, 6.44, 18.94], [-1.37, 10.87, 21.98], [4.54, 8.14, 21.98], [1.8, 7.7, 21.98], [1.37, 11.31, 21.98], [4.84, 7.83, 19.01], [3.27, 6.24, 18.94], [4.66, 4.84, 19.01], [6.24, 6.44, 18.94], [1.67, 11.0, 19.01], [0.1, 9.41, 18.94], [1.5, 8.01, 19.01], [3.07, 9.6, 18.94], [3.13, 3.2, 23.5], [0.03, 3.13, 23.5], [-0.04, 6.37, 23.5], [-3.14, 6.3, 23.5], [-4.75, 7.91, 1.4], [1.58, 4.76, 1.4], [-1.58, 4.74, 1.4], [-1.59, 7.93, 1.4], [3.17, 3.17, 2.98], [-0.0, 3.17, 2.96], [-0.0, 6.34, 2.98], [-3.17, 6.34, 2.98], [-1.59, 4.75, 4.55], [-1.59, 7.92, 4.55], [-4.75, 7.92, 4.55], [1.58, 4.76, 4.55], [-0.0, 6.34, 6.14], [-3.17, 6.34, 6.13], [3.17, 3.17, 6.14], [-0.0, 3.17, 6.09], [-1.61, 4.78, 7.69], [-1.58, 7.92, 7.72], [1.61, 1.56, 7.68], [1.61, 4.78, 7.69], [-0.0, 6.34, 9.33], [-3.17, 6.34, 9.35], [3.16, 3.17, 9.33], [-0.0, 3.17, 9.03], [-1.54, 4.71, 10.87], [-1.6, 7.91, 10.84], [1.54, 1.63, 10.87], [1.54, 4.71, 10.87], [0.0, 3.17, 12.99], [1.59, 4.76, 12.91], [3.18, 3.18, 12.77], [1.59, 1.58, 12.9], [-3.16, 6.33, 12.75], [-1.59, 7.92, 12.87], [-0.01, 6.37, 12.78], [-1.59, 4.76, 12.91], [1.67, 4.81, 14.88], [0.02, 3.14, 14.97], [1.65, 1.53, 14.88], [3.17, 3.18, 14.88], [-1.57, 7.94, 14.85], [-3.17, 6.33, 14.87], [-1.67, 4.83, 14.88], [-0.01, 6.36, 14.87], [-0.07, 3.24, 16.97], [1.56, 4.79, 16.98], [-3.12, 9.46, 16.97], [-4.71, 7.88, 16.98], [-3.2, 6.37, 16.98], [-1.61, 7.95, 16.97], [0.04, 6.3, 16.96], [-1.57, 4.74, 16.97], [6.3, 6.37, 23.5], [3.2, 6.3, 23.5], [3.13, 9.54, 23.5], [0.03, 9.47, 23.5], [-1.58, 11.08, 1.4], [4.74, 7.93, 1.4], [1.59, 7.91, 1.4], [1.58, 11.1, 1.4], [6.34, 6.34, 2.98], [3.17, 6.34, 2.98], [3.17, 9.51, 2.98], [-0.0, 9.51, 2.98], [1.58, 7.92, 4.55], [1.58, 11.09, 4.55], [-1.58, 11.09, 4.55], [4.75, 7.92, 4.55], [3.16, 9.51, 6.14], [-0.0, 9.51, 6.15], [6.34, 6.33, 6.14], [3.17, 6.34, 6.13], [1.58, 7.92, 7.72], [1.58, 11.09, 7.72], [4.75, 4.75, 7.72], [4.73, 7.9, 7.69], [3.17, 9.51, 9.33], [-0.0, 9.51, 9.35], [6.34, 6.34, 9.33], [3.17, 6.34, 9.35], [1.59, 7.91, 10.84], [1.59, 11.1, 10.84], [4.74, 4.76, 10.84], [4.8, 7.97, 10.87], [3.17, 6.33, 12.75], [4.75, 7.92, 12.9], [6.33, 6.32, 12.77], [4.75, 4.76, 12.88], [0.0, 9.5, 12.73], [1.58, 11.09, 12.88], [3.14, 9.51, 12.77], [1.58, 7.92, 12.88], [4.69, 7.84, 14.88], [3.18, 6.33, 14.87], [4.76, 4.74, 14.86], [6.33, 6.33, 14.88], [1.57, 11.07, 14.85], [0.0, 9.5, 14.86], [1.57, 7.94, 14.85], [3.14, 9.52, 14.87], [3.12, 6.39, 16.98], [4.71, 7.95, 16.98], [0.05, 12.62, 16.97], [-1.55, 11.06, 16.97], [-0.04, 9.55, 16.97], [1.55, 11.12, 16.97], [3.21, 9.47, 16.97], [1.61, 7.9, 16.97], [-0.0, 3.17, 11.01]], "top_of_the_easiest_route_A": [[-4.54, 7.7, 21.98], [1.37, 4.97, 21.98], [-1.37, 4.54, 21.98], [-1.8, 8.14, 21.98], [1.67, 4.66, 19.01], [0.1, 3.07, 18.94], [1.5, 1.67, 19.01], [3.07, 3.27, 18.94], [-1.5, 7.83, 19.01], [-3.07, 6.24, 18.94], [-1.67, 4.84, 19.01], [-0.1, 6.44, 18.94], [-1.37, 10.87, 21.98], [4.54, 8.14, 21.98], [1.8, 7.7, 21.98], [1.37, 11.31, 21.98], [4.84, 7.83, 19.01], [3.27, 6.24, 18.94], [4.66, 4.84, 19.01], [6.24, 6.44, 18.94], [1.67, 11.0, 19.01], [0.1, 9.41, 18.94], [1.5, 8.01, 19.01], [3.07, 9.6, 18.94], [3.13, 3.2, 23.51], [0.03, 3.13, 23.5], [-0.04, 6.36, 23.51], [-3.14, 6.3, 23.5], [-4.75, 7.9, 1.4], [1.58, 4.75, 1.4], [-1.58, 4.74, 1.4], [-1.59, 7.92, 1.4], [3.17, 3.15, 2.98], [-0.0, 3.15, 2.97], [-0.0, 6.32, 2.98], [-3.17, 6.32, 2.98], [-1.59, 4.73, 4.56], [-1.59, 7.9, 4.56], [-4.75, 7.9, 4.55], [1.58, 4.73, 4.56], [-0.0, 6.32, 6.15], [-3.17, 6.31, 6.13], [3.18, 3.15, 6.14], [-0.0, 3.15, 6.11], [-1.61, 4.73, 7.71], [-1.57, 7.88, 7.72], [1.6, 1.54, 7.67], [1.61, 4.73, 7.71], [-0.0, 6.27, 9.37], [-3.21, 6.35, 9.32], [3.2, 3.14, 9.31], [-0.0, 3.13, 9.13], [-1.82, 4.76, 10.93], [-1.59, 7.87, 10.85], [1.57, 1.6, 10.84], [1.82, 4.76, 10.93], [0.0, 3.16, 12.86], [1.67, 4.8, 12.93], [3.18, 3.16, 12.8], [1.58, 1.61, 12.88], [-3.21, 6.38, 12.8], [-1.59, 7.92, 12.88], [-0.01, 6.36, 12.8], [-1.67, 4.8, 12.93], [1.65, 4.79, 14.88], [0.01, 3.17, 14.89], [1.59, 1.56, 14.87], [3.18, 3.18, 14.88], [-1.57, 7.94, 14.86], [-3.18, 6.35, 14.89], [-1.66, 4.8, 14.88], [-0.01, 6.36, 14.88], [-0.05, 3.22, 16.96], [1.56, 4.79, 16.98], [-3.12, 9.46, 16.97], [-4.72, 7.9, 16.98], [-3.22, 6.38, 16.97], [-1.62, 7.96, 16.97], [0.04, 6.29, 16.96], [-1.56, 4.73, 16.98], [6.3, 6.37, 23.51], [3.2, 6.3, 23.5], [3.13, 9.53, 23.51], [0.03, 9.46, 23.5], [-1.58, 11.07, 1.4], [4.74, 7.92, 1.4], [1.59, 7.9, 1.4], [1.58, 11.08, 1.4], [6.34, 6.32, 2.98], [3.17, 6.32, 2.98], [3.17, 9.49, 2.98], [-0.0, 9.49, 2.98], [1.58, 7.9, 4.56], [1.58, 11.07, 4.56], [-1.58, 11.07, 4.56], [4.75, 7.9, 4.55], [3.16, 9.48, 6.14], [-0.0, 9.48, 6.15], [6.34, 6.32, 6.13], [3.17, 6.31, 6.13], [1.57, 7.88, 7.72], [1.57, 11.06, 7.71], [4.76, 4.72, 7.71], [4.73, 7.88, 7.67], [3.14, 9.48, 9.31], [-0.0, 9.47, 9.35], [6.34, 6.33, 9.33], [3.21, 6.35, 9.32], [1.58, 7.87, 10.85], [1.56, 11.08, 10.86], [4.77, 4.74, 10.86], [4.77, 7.94, 10.84], [3.22, 6.37, 12.8], [4.76, 7.95, 12.88], [6.33, 6.38, 12.76], [4.78, 4.76, 12.88], [0.0, 9.49, 12.75], [1.56, 11.1, 12.88], [3.14, 9.5, 12.79], [1.59, 7.92, 12.88], [4.74, 7.89, 14.87], [3.2, 6.34, 14.89], [4.78, 4.76, 14.86], [6.33, 6.36, 14.88], [1.56, 11.09, 14.85], [0.0, 9.5, 14.87], [1.57, 7.95, 14.86], [3.15, 9.52, 14.88], [3.12, 6.39, 16.97], [4.72, 7.96, 16.98], [0.05, 12.63, 16.97], [-1.55, 11.06, 16.98], [-0.05, 9.56, 16.98], [1.55, 11.12, 16.97], [3.22, 9.47, 16.97], [1.61, 7.9, 16.97], [-0.0, 4.06, 10.88]]}, "run_times": ["search for forms and paths on the learned potential PET-MAD, 12 runs (128 to 137 atoms): 2 to 238 s each on 8 vCPUs (AMD EPYC, Intel Xeon).", "search for forms and paths on the learned potential PET-MAD (137 atoms): 895 s on 16 vCPUs (AMD EPYC).", "force constants on the learned potential PET-MAD, from which DFT's optimiser starts, 6 runs (136 to 137 atoms): 29 to 66 s each on 8 vCPUs (AMD EPYC, Intel Xeon).", "r²SCAN relaxations of forms, paths and saddles in the DFT code, 6 runs (136 to 137 atoms): 24 to 43 s each on one H100.", "r²SCAN single point, with a search for lower electronic states, in the DFT code, 6 runs (129 to 137 atoms): 35 to 61 s each on one H100.", "PBEsol stresses of the perfect crystal, for its lattice, in the DFT code (1 atoms): 4 s on 16 vCPUs (AMD EPYC).", "PBEsol single point, with a search for lower electronic states, in the DFT code, 6 runs (128 to 137 atoms): 16 to 26 s each on one H100.", "RPBE stresses of the perfect crystal, for its lattice, in the DFT code (1 atoms): 5 s on 16 vCPUs (AMD EPYC).", "RPBE single point, with a search for lower electronic states, in the DFT code, 6 runs (128 to 137 atoms): 15 to 30 s each on one H100.", "r²SCAN single point, with a search for lower electronic states, in the DFT code, 3 runs (128 to 136 atoms): 710 to 1,159 s each on 16 vCPUs (AMD EPYC, Intel Xeon).", "PBEsol single point, with a search for lower electronic states, in the DFT code, 2 runs (128 to 136 atoms): 151 to 633 s each on 16 vCPUs (Intel Xeon).", "RPBE single point, with a search for lower electronic states, in the DFT code, 2 runs (128 to 136 atoms): 161 to 770 s each on 16 vCPUs (AMD EPYC 9755, Intel Xeon).", "r²SCAN relaxations of forms, paths and saddles in the DFT code, 3 runs (128 to 129 atoms): 279 to 469 s each on 8 vCPUs (AMD EPYC, AMD EPYC 9755)."]}